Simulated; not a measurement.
{"formula": "ScCo2IrB", "space_group": "P4/mmm", "property": "magnetocrystalline anisotropy and orbital moments", "method": {"name": "r²SCAN with spin–orbit coupling, in the projected form, by second variation, summed by tetrahedra, without the spins' canting", "program": "dft", "known_error": "On 20 ferromagnetic metals in our tests, given their measured structures and orders, it had the measured easy direction for 16 and the anisotropy constant within a factor of two for 10, but another order can reverse its sign. r²SCAN has no unique form for spins that can tilt. On 60 random magnets with small cells, in the DFT code but with smearing, older PAW data and coarser k-meshes, the spin–orbit part in its multicollinear form, which we trust less, differed from the projected form's by a median of 21%, and had the other sign for 6."}, "notes": ["The anisotropy is for 0 K, and includes the dipolar energy. We haven't tested the orbital moments against measurements.", "The remaining notes are on the crystal's structure and ground state.", "r²SCAN puts the magnetic metals Cr, Fe and Co too low in energy beside many of their compounds, so one that has been made can seem unstable, most of all where that element is among its competing phases.", "r²SCAN can give a metal moments that are too large, or that the real one lacks, and can choose the wrong order."], "caution": "Some of these results are doubtful; see the notes after them.", "values": {"anisotropy_constant_MJ_per_m3": 0.2, "anisotropy_energy_meV_per_magnetic_atom": 0.039, "easy_axis": "c", "direction_is_clear_of_the_k_point_error": true, "orbital_moments_μB": {"spins along c": {"Co": 0.016, "B": -0.006}, "spins along a": {"Co": 0.034, "B": 0.0}}}, "structure": {"cell": {"a": 3.926, "c": 4.059}, "sites": [["Sc", "1a", 0, 0, 0], ["Co", "2e", 0, 0.5, 0.5], ["Ir", "1c", 0.5, 0.5, 0], ["B", "1d", 0.5, 0.5, 0.5]], "relaxed_in": "r²SCAN", "starting_structure": "a calculated one from the Alexandria database"}, "ground_state": {"method": "r²SCAN", "program": "dft", "energy_above_hull_meV_per_atom": 111, "magnetic_order": "antiferromagnetic"}, "notes_on_the_results": {"notes": ["In the calculated order, spins are parallel out to 3.93 Å, and opposed in all of the Co–Co pairs at 4.06 Å and in all at 4.92 Å. The real crystal's pattern can be another.", "Spin–orbit coupling is added to the collinear state by second variation. In r²SCAN the spin moments within atomic spheres are Co ±1.30 μB.", "The easy axis is c. Spins at right angles to it, along a, cost 0.0385 meV per magnetic atom more, so K = 0.197 MJ/m³, to within about 0.038 from the k-points and how they are summed.", "In meV per magnetic atom, the energy along a less that along c is made of +0.077 from spin–orbit coupling in second variation with smearing, −0.014 from removing the smearing and −0.024 from the dipolar fields between the atoms (without a sample's shape). Half the change in each element's spin–orbit energy is Sc −0.001, Co −0.333, Ir +0.460, B +0.000. That splits what two elements cause together equally between them, and would add up to the first part if second order were exact.", "Orbital moments are means over a site's atoms, projected on orthogonalised (Löwdin) atomic orbitals, in second variation, and positive where parallel to the atom's spin.", "The elements' parts nearly cancel, so second variation may be far off a self-consistent result.", "The dipolar part is summed over the spin density of the run without spin–orbit coupling. It leaves out each atom's field on itself, taking an atom to be all the points that lie nearest to it. With touching spheres as the atoms, it would be −0.022 meV per magnetic atom, in place of −0.024.", "In its projected form, r²SCAN sees the spin density only along the direction that is being tested, so a tilt of the spins away from that direction has no exchange field. Symmetry lets the spins cant when they lie along some of these directions. The projected form leaves out the energy of that canting, which can exceed the whole anisotropy, and reverse its sign.", "By the DFT code's own check, second variation's spin–orbit part may be off even in sign, through terms of higher order in the coupling or too coarse a k-mesh.", "The finest k-mesh has 3,456 points. The directions' energies are summed on it by tetrahedra, which have no smearing but converge more slowly with the k-mesh. The density, the spin and orbital moments and the elements' shares have a Gaussian smearing of 0.1 eV. The PAW data and the cutoff, of 627 eV, are the defaults of the DFT code."]}, "run_times": {"this_property": ["r²SCAN single point (10 atoms, 432 k-points, spin-polarised): 82 s on 4 vCPUs (Intel Xeon).", "NumPy and SciPy, dipolar sum over the spin density: 13 s on 4 vCPUs (Intel Xeon).", "r²SCAN single point with force-theorem magnetic anisotropy, continued from the converged state (10 atoms, 432 k-points, 3,456-point k-mesh for the non-self-consistent bands, spin-polarised): 13 min on 4 vCPUs (Intel Xeon).", "Together these used 59 vCPU-minutes."]}}